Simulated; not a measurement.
{"formula": "Ag3NbTe4", "space_group": "P-43m", "property": "Raman spectrum", "method": {"name": "harmonic modes at Γ, from force constants by displacements in r²SCAN+rVV10, and Born charges and Raman tensors by perturbation theory in r²SCAN, with Placzek's formula for a powder's areas at 532 nm and 300 K, off resonance", "program": "The DFT code, with our own scripts for the modes, their symmetries and their areas", "known_error": "In our tests on 40 insulators, half of 110 measured Raman lines were met within 1.4%, and nine in ten within 7%; the line of largest area was the one that is measured strongest in 8 of 10 crystals (whose spectra we took from memory), and no efficiency was set against a measured one."}, "notes": ["Strongest means of largest area. Widths aren't calculated, and a narrow line may stand taller.", "Only a few kinds of bond are examined in naming a mode's motion, so it may also stretch others.", "Polar modes are given at their transverse frequencies, with only the Raman area that is scattered within about 15 cm⁻¹ of those. Their longitudinal and oblique waves scatter at other frequencies, and are left out of the lines, the total and the shares.", "Stability away from Γ wasn't calculated.", "The values leave out spin–orbit coupling.", "The remaining notes are on the crystal's structure and ground state.", "r²SCAN+rVV10 puts Cu's and Ag's filled d levels too high, so such a compound's gap is typically 0.6 to 1.1 eV too narrow, and can close."], "caution": "Some of these results are doubtful; see the notes after them.", "structure": {"cell": {"a": 6.336}, "sites": [["Ag", "3c", 0, 0.5, 0.5], ["Nb", "1b", 0.5, 0.5, 0.5], ["Te", "4e", 0.2533, 0.2533, 0.2533]], "relaxed_in": "r²SCAN+rVV10", "starting_structure": "a calculated one, made by putting other elements into a structure from the Materials Project or the Crystallography Open Database and relaxing it with the learned potential PET-OMat"}, "values": {"lines_allowed_by_symmetry": 6, "strongest_line_cm-1": 160, "strongest_line_percent_of_area": 45, "strongest_line_efficiency_1e-9_per_cm_per_sr": 4700, "total_efficiency_1e-9_per_cm_per_sr": 10000, "lines": [{"frequency_cm-1": 83, "symmetry": "T2", "area_percent_of_strongest": 11, "kinetic_energy_and_motion": "Te 53%, Ag 42%"}, {"frequency_cm-1": 116, "symmetry": "T2", "area_percent_of_strongest": 28, "kinetic_energy_and_motion": "Ag 71%, Nb 16%; stretches Ag–Te"}, {"frequency_cm-1": 134, "symmetry": "E", "area_percent_of_strongest": 79, "kinetic_energy_and_motion": "Te 100%"}, {"frequency_cm-1": 153, "symmetry": "T2", "area_percent_of_strongest": "<1", "kinetic_energy_and_motion": "Te 52%, Ag 48%; stretches Ag–Te"}, {"frequency_cm-1": 160, "symmetry": "A1", "area_percent_of_strongest": 100, "kinetic_energy_and_motion": "Te 100%"}, {"frequency_cm-1": 234, "symmetry": "T2", "area_percent_of_strongest": 5, "kinetic_energy_and_motion": "Nb 69%, Te 27%; stretches Nb–Te"}], "optical_modes_by_where_symmetry_allows_them": {"Raman": "A1 + E", "Raman and infrared": "4T2", "neither Raman nor infrared": "2T1"}, "mean_electronic_permittivity": 7.21}, "ground_state": {"method": "r²SCAN+rVV10", "program": "dft", "energy_above_hull_meV_per_atom": 9, "magnetic_order": "none"}, "notes_on_the_results": {"notes": ["The line at 134 cm⁻¹ is 79% as strong as the strongest, so the calculation's error could make them change places.", "In the vibration at 160 cm⁻¹, with the largest move of an atom taken as 0.1 Å, the first-order changes of length include +0.10 Å for Nb–Te (2.71 Å long) and +0.03 Å for Ag–Te (2.73 Å long).", "With a least direct gap of only 1.56 eV in r²SCAN+rVV10, the Raman strengths are rough, and in our test a gap of 1.2 eV gave ZnO the wrong strongest line. They grow fast as a gap narrows, so any error in the gap shows in them, and a laser of 2.33 eV that is near the real gap, or above it, gives other strengths, by resonance."]}, "run_times": {"this_property": ["r²SCAN+rVV10 finite-difference Γ-point phonons with their ground state (8 atoms, 54 k-points): 23 s on 16 vCPUs (AMD EPYC).", "r²SCAN DFPT permittivity and Born charges with their ground state (8 atoms, 54 k-points, further k-points of its own for the field's response): 31 s on 4 vCPUs (AMD EPYC).", "r²SCAN DFPT Raman tensors and χ⁽²⁾ with their ground state (8 atoms, 4×4×4 k-mesh, further k-points of its own for the field's response): 83 s on 16 vCPUs (Intel Xeon).", "Together these used 30 vCPU-minutes."]}}